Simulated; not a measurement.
{"material": "MoSe₂ on WSe₂, parallel, with added electrons or holes", "series": ["MoSe₂ on WSe₂, parallel: the density of added electrons changes"], "method": "Plane-wave PAW DFT in VASP, for free-standing layers, in r²SCAN+rVV10, rev-vdW-DF2, rev-vdW-DF2 with spin–orbit coupling and LDA at 380 eV and 27×27 k-points. Each method's structures were relaxed with no field or carriers, and their atoms are held, so only the electrons respond. Electrons are added, or for a negative density taken away, with Fermi–Dirac fillings at 300 K and a truncated Coulomb interaction. So their field is the same on both sides, as between two distant, equal gates. A point is null where that field would pull the electrons out into the vacuum. Energies are the electrons' free energies. There is no magnetism, and spin–orbit coupling only where it's named, though it can decide which valleys the carriers fill. VASP's BRMIX warning comes at the first mixing, since the runs start from neutral atoms. Each layer's type of structure is assumed, and it may never have been made in that form. The layers are strained to one lattice, with no moiré. The FFT grids are set by hand, so that compared runs share them, and VASP warns wherever one is under its accurate size.", "definitions": "A stacking's letters are its planes' sites from the bottom, with capitals for the anions and a space between layers. Two layers are parallel if the sites run the same way from the first plane of each to its second. In the eclipsed stacking the facing anions lie over each other, and the hollow ones are a third and two thirds of the cell's long diagonal from it. The bridge lies midway between the hollows. The potential's step is the electrostatic potential in the vacuum above less that below, and so is positive where the dipole points up. With carriers, each side's sloping potential is carried on to the plane midway between the outermost atoms. Each list runs over the stated points.", "known_errors": ["Against measurements, r²SCAN+rVV10's mean absolute error, as a share of their mean, is 38% for the steps of MoS₂'s and WSe₂'s bilayers with up to 5×10¹² carriers/cm² (Deb et al., arXiv:2206.12215; 9 values, mostly too high; 82% in changes between like cases, with 8 of 13 the right way; mark missed). The marks are our own, and were set beforehand. In rev-vdW-DF2 with spin–orbit coupling the error is 52%, with 13 of those changes the right way. Those devices had one gate, where this calculation has two, and their authors warn that the probe underestimates the step under a gate.", "With the atoms held, the lattice's own response is missing."], "added_electrons_1e13_per_cm2": [-3, -1, -0.3, 0, 0.3, 1, 3], "first hollow (AbA BcB)": {"potential's_step_mV": {"r²SCAN+rVV10": [-119.9, -96.6, -87.2, -82.9, -109.1, -162.1, -237.2], "LDA": [-119.8, -115.7, -114.1, -113.4, -118.0, -127.8, -150.3]}, "carriers'_share_on_each_layer_from_the_bottom": {"r²SCAN+rVV10": [[0.55, 0.45], [0.56, 0.44], [0.56, 0.44], null, [0.03, 0.97], [0.07, 0.93], [0.22, 0.78]], "LDA": [[0.51, 0.49], [0.51, 0.49], [0.51, 0.49], null, [0.38, 0.62], [0.39, 0.61], [0.4, 0.6]]}, "Fermi_level_over_the_carriers'_band_edge_meV": {"r²SCAN+rVV10": [-53.0, -1.0, 37.0, null, -35.0, -2.0, 19.0], "LDA": [-52.0, 1.0, 39.0, null, -67.0, -34.0, 2.0]}}, "second hollow (AbA CaC)": {"potential's_step_mV": {"r²SCAN+rVV10": [-61.4, -15.4, 3.9, 12.9, -14.2, -73.3, -185.2], "LDA": [-13.4, 10.8, 19.1, 22.6, 11.7, -12.2, -69.9]}, "carriers'_share_on_each_layer_from_the_bottom": {"r²SCAN+rVV10": [[0.62, 0.38], [0.64, 0.36], [0.65, 0.35], null, [0.02, 0.98], [0.04, 0.96], [0.14, 0.86]], "LDA": [[0.58, 0.42], [0.58, 0.42], [0.58, 0.42], null, [0.24, 0.76], [0.25, 0.75], [0.28, 0.72]]}, "Fermi_level_over_the_carriers'_band_edge_meV": {"r²SCAN+rVV10": [-49.0, 2.0, 40.0, null, -34.0, 1.0, 24.0], "LDA": [-47.0, 3.0, 40.0, null, -68.0, -34.0, 1.0]}}, "energies_meV_per_cell": {"the second hollow (AbA CaC) over the first hollow (AbA BcB)": {"r²SCAN+rVV10": [0.78, 0.95, 1.02, 1.05, 0.93, 0.67, 0.19], "LDA": [1.66, 1.72, 1.73, 1.74, 1.64, 1.42, 0.91]}, "the bridge over the first hollow (AbA BcB)": {"r²SCAN+rVV10": [15.98, 15.56, 15.35, 15.25, 15.19, 15.06, 14.72], "LDA": [22.12, 21.04, 20.56, 20.34, 20.29, 20.17, 19.74]}}, "r²SCAN+rVV10_structure_of_the_first_hollow": {"cell_A": [[2.8602, -1.6514, 0.0], [2.8602, 1.6514, 0.0], [0.0, 0.0, 24.0]], "fractional_positions": {"Se": "0.0000 0.0000 0.2933; 0.0000 0.0000 0.4322; 0.3333 0.3333 0.5683; 0.3333 0.3333 0.7067", "W": "0.3333 0.3333 0.3627", "Mo": "0.6667 0.6667 0.6375"}}, "run_times": ["r²SCAN+rVV10 relaxation in VASP, 8 runs (3 to 6 atoms): 43 to 362 s each on 8 vCPUs (AMD EPYC).", "r²SCAN+rVV10 relaxation in VASP, 5 runs (3 to 6 atoms): 89 to 322 s each on 16 vCPUs (AMD EPYC, Intel Xeon).", "r²SCAN+rVV10 single point with carriers in VASP, 21 runs (6 atoms): 66 to 319 s each on 32 vCPUs (AMD EPYC, Intel Xeon).", "rev-vdW-DF2 relaxation in VASP, 11 runs (3 to 6 atoms): 31 to 220 s each on 8 vCPUs (AMD EPYC, Intel Xeon).", "rev-vdW-DF2 single point with carriers in VASP, 14 runs (6 atoms): 65 to 129 s each on 16 vCPUs (AMD EPYC, Intel Xeon).", "rev-vdW-DF2 single point with carriers in VASP, 7 runs (6 atoms): 91 to 178 s each on 32 vCPUs (AMD EPYC, Intel Xeon).", "rev-vdW-DF2 single point with carriers and spin–orbit coupling in VASP, 21 runs (6 atoms): 216 to 1,461 s each on 32 vCPUs (AMD EPYC, Intel Xeon).", "LDA relaxation in VASP, 11 runs (3 to 6 atoms): 19 to 316 s each on 8 vCPUs (AMD EPYC, Intel Xeon).", "LDA single point with carriers in VASP, 14 runs (6 atoms): 46 to 117 s each on 16 vCPUs (AMD EPYC, Intel Xeon).", "LDA single point with carriers in VASP, 7 runs (6 atoms): 66 to 115 s each on 32 vCPUs (AMD EPYC, Intel Xeon)."]}